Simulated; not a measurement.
{"formula": "C2H6AlF4N5", "space_group": "Fdd2", "property": "refractive index and optical absorption", "method": {"name": "r²SCAN+rVV10 by independent particles, moved to HSE06's gap, without excitons, local fields, phonons or spin–orbit coupling", "program": "dft", "known_error": "In our tests on 54 crystals with direct gaps over 1.2 eV, it missed the refractive index measured below the gap by 3% on average, while Abbe numbers were about a quarter too high, and absorption near the edge was often only half the measured."}, "notes": ["Local fields would lower the index and the absorption most for light polarised perpendicular to its chains.", "The onsets rest on HSE06's gap, which is too narrow in such halides, and leave out excitons, which lower a real edge and so take back part of that error. In our tests on five, that gap lay from 1.5 eV under the measured edge of absorption to 0.3 above it.", "Coordinates of k are in the reciprocal axes of the conventional cell.", "The remaining notes are on the crystal's structure and ground state.", "The gap in r²SCAN+rVV10 is typically 20 to 30% too narrow, by our tests."], "values": {"refractive_index_at_long_wavelengths": 1.56, "electronic_permittivity": 2.44, "refractive_index_at_589_nm": 1.58, "refractive_index_at_589_nm_by_polarisation": {"along a": 1.6, "along b": 1.66, "along c": 1.47}, "birefringence_at_long_wavelengths": 0.184, "birefringence_at_589_nm": 0.196, "abbe_number": 45, "onset_of_direct_absorption_at_1_per_μm_eV": 5.79, "onset_above_band_gap_eV": 0.07, "onset_of_direct_absorption_at_10_per_μm_eV": 5.79, "direct_absorption_at_589_nm_per_μm": 0, "efficiency_of_an_ideal_solar_cell_0.5_μm_thick_by_direct_absorption_percent": 0.0}, "structure": {"cell": {"a": 20.472, "b": 35.799, "c": 3.597}, "sites": [["Al", "16b", 0.0668, 0.0139, 0.038], ["C", "16b", 0.0158, 0.3309, 0.8319], ["C", "16b", 0.0588, 0.3868, 0.9039], ["N", "16b", -0.001, 0.1109, 0.2375], ["N", "16b", 0.012, 0.2936, 0.8467], ["N", "16b", 0.0275, 0.146, 0.189], ["N", "16b", 0.0697, 0.35, 0.96], ["N", "16b", 0.0985, 0.4142, 0.0049], ["H", "16b", 0.0255, 0.0878, 0.1683], ["H", "16b", 0.0329, 0.2183, 0.3202], ["H", "16b", 0.0449, 0.2796, 1.0041], ["H", "16b", 0.0877, 0.4407, 0.9337], ["H", "16b", 0.1092, 0.3376, 0.0868], ["H", "16b", 0.1085, 0.1585, 0.8867], ["F", "16b", 0.0208, 0.4695, 0.5419], ["F", "16b", 0.0633, 0.0138, 0.5384], ["F", "16b", 0.0911, 0.061, 0.0472], ["F", "16b", 0.1071, 0.2429, 0.2782]], "relaxed_in": "r²SCAN+rVV10", "starting_structure": "a measured one from the Crystallography Open Database"}, "ground_state": {"method": "r²SCAN+rVV10", "program": "dft", "energy_above_hull_meV_per_atom": 91, "magnetic_order": "none"}, "notes_on_the_results": {"notes": ["Every transition is moved up by 0.99 eV, which makes the least direct gap 5.79 eV, as in HSE06. The band gap in HSE06 is 5.72 eV, and without phonons nothing is absorbed between the two.", "The transition across r²SCAN+rVV10's least direct gap, at a point near k = (0.43, 0, 0.05), is forbidden or nearly so: its Kane energy 2|p|²/m is under 0.01 eV. The first transition at that point whose mean Kane energy is 1 eV or more lies 0.07 eV higher. But absorption is strong just above that gap, so the transition across the least direct gap doesn't describe the edge.", "Up to 13 eV, the mean ε₂, smoothed by 0.1 eV, has 5 peaks, of which the lowest in energy and the most prominent are 2.1 at 5.9 eV, 1.9 at 6.4 eV, 1.9 at 8.1 eV and 1.6 at 9.9 eV."]}, "run_times": {"this_property": ["HSE06 single point with band energies (72 atoms, 24 k-points, bands at 1 k-point): 67 s on 32 vCPUs (Intel Xeon).", "r²SCAN+rVV10 single point with independent-particle optics (72 atoms, 40 k-points, 306 bands, k·p interpolation between the k-points): 77 s on 16 vCPUs (AMD EPYC).", "r²SCAN+rVV10 single point with independent-particle optics (72 atoms, 40 k-points, 1 k-point for the optics, 113 empty bands): 59 s on 16 vCPUs (AMD EPYC).", "Together these used 72 vCPU-minutes."]}}